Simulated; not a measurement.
{"material": "amorphous B₆₉H₂₆N₅ at 1.470 g/cm³", "family": "covalent amorphous films", "design": {"base": "B", "second": "H", "second_percent": 26, "third": "N", "third_percent": 5, "fourth": null, "fourth_percent": 0, "packing": 66}, "nominal_atomic_percent": {"B": 69.0, "H": 26.0, "N": 5.0}, "method": "One cell of this glass, which learned potentials quenched from the melt and DFT then relaxed. One cell's values scatter about the glass's. Springs hindered gas molecules from forming while it was hot, and where there is Si they also hinder any O from bonding to C or H. The density is an input. So fast a quench leaves far more dangling bonds than a real film has, and the composition may really crystallise or unmix. VASP then calculated the cells in r²SCAN+rVV10 at one k-point, without spin. A cell counts as relaxed if no force is over 0.15 eV/Å. A learned potential proposes how the ions follow a strain or a field, and directions in which it slides are pinned. That can leave one cell's modulus a fifth too high. The moduli are Voigt's averages, an upper bound. Neighbours are counted within 0.4 Å of the sum of their covalent radii but not across four-membered rings, and their means are over the atoms other than hydrogen. The mean bond length averages each kind of bond's median, and leaves out bonds to hydrogen. The formation energy is from the elements' crystals and molecules, whose runs had their own cutoff and k-meshes, with no correction. The electrons' responses are plain r²SCAN's. The spectrum is of independent electrons on a finer mesh, with the empty bands raised by HSE06's shift. The index is at 633 nm, from ε∞ in a finite field, with that spectrum's dispersion. A defect's absorption can pull a cell's index below √ε∞.", "check_against_measurements": {"summary": "Against measurements on deposited films, at their measured densities, this method's mean error, and its root-mean-square error in a change, were: Young's modulus 15% high and 31% (9 cases, and 4 with no value); index 31% high and 76% (10 cases, and 7 with no value); dielectric constant κ 4% low and 23% (13 cases, and 1 with no value). Over amorphous materials of all sorts, they were 1% high and 2% for 50 bond lengths, and 1% high and 13% for 53 coordination numbers. The index did no better than predicting no change. No formation energy or thermal conductivity was compared.", "properties": {"Young's modulus": {"bar": "missed, with an error in a change of 31%, against a bar of 22% and 143% for predicting no change", "least_change_taken_as_resolved": "37%"}, "dielectric constant κ": {"bar": "missed, with an error in a change of 23%, against a bar of 15% and 40% for predicting no change", "least_change_taken_as_resolved": "27%"}, "mean bond length": {"bar": "missed, with an error in a change of 2.7% among films, against a bar of 2% and 22% for predicting no change", "least_change_taken_as_resolved": "4%"}, "mean coordination number": {"bar": "missed, with an error in a change of 13% (15% among films), against a bar of 10% and 69% for predicting no change", "least_change_taken_as_resolved": "17%"}}, "failed": {"refractive index": "an error in a change of 76%, against a bar of 3.5% and 18% for predicting no change"}}, "atoms_in_the_cell": {"B": 84, "H": 32, "N": 6}, "density_g_per_cm3": 1.47, "youngs_modulus_gpa": 89.546, "mean_coordination": 5.656, "mean_bond_length_angstrom": 1.775, "formation_energy_ev_per_atom": 0.031, "pressure_gpa": -3.093, "bulk_modulus_gpa": 46.587, "shear_modulus_gpa": 37.954, "failures": [], "structure_from_the_learned_potential": {"cubic_cell_side_angstrom": 10.498, "positions_angstrom": {"B": [[8.098, 6.404, 5.139], [0.492, 4.93, 1.941], [2.621, 5.941, 3.856], [2.123, 7.33, 1.416], [7.004, 5.169, 5.457], [8.757, 8.395, 3.331], [3.95, 0.713, 2.424], [1.211, 1.164, 3.425], [5.589, 6.188, 8.848], [6.522, 5.852, 2.583], [4.819, 7.777, 9.738], [6.933, 3.646, 6.283], [0.936, 5.805, 3.465], [1.894, 7.301, 3.077], [5.292, 2.981, 0.936], [2.26, 0.975, 1.969], [3.427, 6.374, 2.384], [1.961, 4.635, 0.948], [0.366, 6.73, 2.045], [2.92, 9.807, 1.955], [2.248, 8.934, 3.366], [7.814, 9.349, 6.828], [8.49, 5.005, 6.113], [5.998, 2.849, 8.623], [7.693, 1.454, 0.254], [8.327, 6.431, 7.004], [4.097, 9.596, 3.224], [4.866, 1.458, 8.912], [3.886, 5.586, 6.366], [6.635, 1.811, 1.653], [3.227, 8.369, 9.36], [5.342, 4.992, 7.278], [7.669, 8.131, 9.375], [6.362, 6.334, 0.89], [6.116, 7.308, 3.513], [2.235, 1.56, 0.33], [3.946, 1.69, 10.432], [6.45, 0.307, 0.722], [5.41, 5.374, 5.509], [1.696, 10.329, 0.728], [9.185, 7.305, 2.042], [7.088, 9.668, 8.471], [8.386, 8.913, 1.719], [2.357, 0.976, 4.799], [6.401, 6.78, 5.051], [6.092, 8.146, 8.749], [1.291, 10.118, 4.331], [0.99, 4.686, 9.986], [4.039, 0.711, 4.159], [4.632, 3.077, 9.629], [3.537, 6.555, 9.509], [7.153, 8.635, 2.98], [6.205, 8.692, 7.134], [7.477, 2.668, 9.521], [7.981, 6.074, 1.622], [8.839, 7.22, 8.439], [6.966, 6.978, 7.923], [7.349, 7.67, 6.278], [8.471, 4.39, 1.368], [2.567, 8.9, 0.419], [5.418, 8.601, 2.627], [1.309, 6.158, 9.275], [1.264, 10.186, 2.542], [6.164, 3.822, 10.11], [8.764, 9.018, 8.33], [5.556, 7.958, 0.897], [2.239, 4.502, 2.786], [9.085, 8.066, 6.869], [2.66, 4.809, 9.889], [3.005, 9.9, 4.531], [5.089, 6.85, 2.203], [4.991, 0.297, 10.248], [4.311, 9.229, 10.389], [7.333, 3.151, 0.726], [3.967, 5.412, 8.211], [2.986, 5.981, 0.712], [5.037, 1.209, 1.262], [1.044, 6.119, 0.555], [6.58, 0.699, 9.355], [2.105, 7.368, 10.22], [6.662, 9.214, 1.401], [7.515, 7.751, 0.588], [2.85, 1.896, 3.31], [7.884, 6.854, 3.375]], "H": [[7.272, 5.48, 9.775], [9.477, 6.532, 9.165], [0.922, 6.432, 8.19], [8.013, 10.244, 6.067], [8.949, 9.881, 1.349], [0.493, 9.967, 1.503], [1.556, 0.577, 10.139], [0.265, 1.883, 3.448], [4.283, 1.142, 7.917], [0.452, 9.734, 5.058], [10.01, 3.076, 1.694], [1.371, 2.335, 0.084], [9.525, 8.797, 4.121], [7.267, 2.627, 5.784], [2.908, 8.821, 8.306], [10.073, 8.129, 6.215], [4.764, 3.711, 1.71], [0.199, 5.627, 4.381], [1.977, 5.983, 5.85], [9.378, 4.23, 6.048], [8.821, 1.074, 0.35], [3.299, 3.628, 4.276], [9.668, 9.689, 8.736], [5.155, 8.852, 6.585], [6.887, 1.805, 2.823], [0.144, 3.948, 9.61], [4.985, 1.093, 4.763], [6.379, 4.765, 3.053], [3.017, 3.428, 8.379], [8.426, 2.993, 8.873], [2.207, 1.542, 5.83], [4.926, 4.745, 4.622]], "N": [[6.044, 3.73, 7.417], [2.862, 3.36, 3.402], [3.575, 4.031, 8.988], [2.88, 5.837, 5.404], [6.279, 5.424, 10.041], [9.787, 4.063, 1.766]]}}, "structure_relaxed_by_dft": {"cubic_cell_side_angstrom": 10.498, "positions_angstrom": {"B": [[7.845, 6.417, 5.16], [0.484, 4.887, 1.87], [2.478, 5.974, 3.873], [2.115, 7.329, 1.407], [6.741, 5.11, 5.449], [8.585, 8.287, 3.432], [3.924, 0.709, 2.388], [1.171, 1.252, 3.287], [5.595, 6.17, 8.955], [6.464, 5.864, 2.702], [4.81, 7.696, 9.729], [6.883, 3.542, 6.223], [0.825, 5.846, 3.382], [1.781, 7.336, 3.038], [5.307, 2.949, 0.936], [2.254, 1.01, 1.869], [3.388, 6.352, 2.436], [1.936, 4.69, 0.821], [0.291, 6.738, 1.97], [2.878, 9.824, 1.922], [2.126, 8.971, 3.317], [7.956, 9.278, 6.957], [8.371, 4.948, 5.904], [6.153, 2.839, 8.643], [7.736, 1.415, 0.336], [8.368, 6.355, 6.942], [4.034, 9.623, 3.233], [4.987, 1.456, 8.867], [3.636, 5.706, 6.349], [6.63, 1.778, 1.693], [3.265, 8.393, 9.33], [5.907, 5.238, 7.519], [7.72, 7.981, 9.478], [6.331, 6.309, 0.986], [6.162, 7.374, 3.619], [2.265, 1.548, 0.205], [4.009, 1.706, 10.366], [6.462, 0.296, 0.751], [5.323, 5.723, 5.967], [1.719, 10.367, 0.658], [9.11, 7.304, 2.097], [7.195, 9.552, 8.577], [8.339, 8.911, 1.818], [2.239, 1.068, 4.697], [6.148, 6.927, 5.192], [6.176, 8.006, 8.768], [1.168, 10.213, 4.213], [1.066, 4.723, 9.898], [3.953, 0.755, 4.136], [4.713, 3.073, 9.574], [3.459, 6.563, 9.559], [7.051, 8.783, 2.986], [6.304, 8.63, 7.21], [7.575, 2.656, 9.613], [7.932, 5.988, 1.72], [8.904, 7.021, 8.44], [6.963, 6.794, 7.878], [7.483, 7.669, 6.329], [8.456, 4.336, 1.417], [2.626, 8.934, 0.387], [5.352, 8.601, 2.635], [1.534, 6.18, 9.14], [1.203, 10.238, 2.44], [6.211, 3.787, 10.156], [8.872, 8.831, 8.486], [5.528, 7.942, 0.92], [2.288, 4.59, 2.726], [9.194, 7.991, 6.973], [2.765, 4.882, 9.738], [2.874, 9.973, 4.458], [5.042, 6.865, 2.27], [5.044, 0.285, 10.227], [4.388, 9.208, 10.357], [7.333, 3.122, 0.808], [4.072, 5.391, 8.076], [3.003, 5.96, 0.727], [5.033, 1.2, 1.247], [1.057, 6.21, 0.452], [6.689, 0.586, 9.44], [2.107, 7.456, 10.251], [6.635, 9.225, 1.402], [7.532, 7.669, 0.676], [2.834, 1.949, 3.234], [7.969, 6.65, 3.373]], "H": [[7.256, 5.498, 9.896], [9.577, 6.333, 9.143], [1.137, 6.528, 8.081], [8.149, 10.206, 6.236], [8.949, 9.863, 1.475], [0.471, 9.964, 1.389], [1.656, 0.533, 10.002], [0.231, 1.978, 3.281], [4.412, 1.161, 7.855], [0.289, 9.869, 4.924], [10.075, 3.04, 1.513], [1.394, 2.327, 10.471], [9.258, 8.703, 4.306], [7.236, 2.499, 5.774], [2.899, 8.766, 8.26], [10.18, 8.063, 6.31], [4.783, 3.733, 1.655], [0.05, 5.647, 4.262], [1.701, 6.126, 5.796], [9.198, 4.168, 5.575], [8.872, 1.082, 0.529], [3.842, 3.696, 3.69], [9.794, 9.424, 8.967], [5.328, 8.975, 6.606], [6.883, 1.707, 2.864], [0.145, 4.1, 9.494], [4.873, 1.117, 4.797], [6.226, 4.801, 3.211], [3.095, 3.423, 8.298], [8.548, 3.034, 9.024], [2.051, 1.618, 5.734], [4.486, 4.92, 5.516]], "N": [[6.287, 3.761, 7.482], [2.983, 3.419, 3.226], [3.673, 4.049, 8.865], [2.616, 5.928, 5.394], [6.264, 5.4, 10.147], [9.831, 4.013, 1.69]]}}, "run_times": ["melt and quenches on learned NEPs in LAMMPS, and an anneal on PET-MAD-S 1.6, 6 runs (120 to 122 atoms): 3,528 to 7,440 s each on 4 vCPUs (AMD EPYC, Intel Xeon).", "r²SCAN+rVV10 relaxation in VASP, 5 runs (120 to 122 atoms): 530 to 1,670 s each on 16 vCPUs (AMD EPYC, Intel Xeon).", "r²SCAN response to a field in VASP, 3 runs (120 to 122 atoms): 1,256 to 1,665 s each on 16 vCPUs (AMD EPYC).", "r²SCAN response to a field in VASP (again, by damped steps, as the Born charges had missed their sum rule), 2 runs (120 to 122 atoms): 3,134 to 3,238 s each on 16 vCPUs (AMD EPYC).", "r²SCAN+rVV10 force constants in VASP, with no result: 460 s on 16 vCPUs (AMD EPYC).", "r²SCAN+rVV10 elastic constants in VASP, 5 runs (120 to 122 atoms): 979 to 1,565 s each on 16 vCPUs (AMD EPYC, Intel Xeon).", "HSE06 levels in VASP, 3 runs (120 to 122 atoms): 55 to 88 s each on 16 vCPUs (AMD EPYC, Intel Xeon).", "r²SCAN optical spectrum in VASP, 3 runs (120 to 122 atoms): 373 to 495 s each on 16 vCPUs (AMD EPYC).", "r²SCAN+rVV10 force constants in VASP, 2 runs (120 to 122 atoms): 688 to 713 s each on 16 vCPUs (Intel Xeon)."]}